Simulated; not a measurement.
{"step": "W(CH3)2* + H* → W(CH3)* + CH4*", "face": "tetragonal WSi₂(112)", "about": "Part of a network of reactions for the thermal atomic layer deposition of WSi2 on itself. The slab was cut from the crystal at rev-vdW-DF2's lattice (a = 3.226, c = 7.858 Å), and is 8.4 Å thick, with its lowest 57% of atoms held and Si outermost. In rev-vdW-DF2 it had the lowest surface energy of 19 endings of 9 low-index faces that aren't polar, each in its smallest cell, at chemical potentials midway between those of the film's equilibria with its two neighbouring solids. In rev-vdW-DF2's tests of this slab with Cl, CO and an adatom, a finer k-mesh than the energies' moved an energy of adsorption by up to 0.005 eV (0.3%), a wider cell (where the site was the same) by 0.04 eV (2.4%), and more held layers by 0.09 eV (5.5%), where the percentages are of those energies' mean size. Its outer atoms shift off their symmetric places, in patterns that lie within 0.02 eV a cell of one another. The film is taken to be this form of the crystal, though it may grow in another, or be amorphous.", "method": "Plane-wave PAW DFT in our DFT code. rev-vdW-DF2 made the structures and vibrations, from starts that learned potentials proposed, and r²SCAN+rVV10, optB88-vdW and RPBE are single points on those structures. optB88-vdW is close kin to rev-vdW-DF2, so their agreement shows little, and RPBE has no dispersion, so it binds large fragments too weakly. A star marks what is adsorbed. Each fragment is alone in its cell on a clean face, where a film that grows is crowded and rough. Energies are electronic, with no zero-point energy unless they say so. The slab is W24Si60, with its lowest 48 atoms held, in a cell of 1.24 nm² by 25 Å, with a dipole correction. Its k-mesh is 2×2 shifted for structures and 3×3 for energies, which are extrapolated from a Gaussian smearing of 0.2 eV. Each energy had a search for lower electronic states. rev-vdW-DF2's also tested for a magnet, and the other methods have spin only where it found one. Wavenumbers are with the slab held still, so by the reduced mass the stretch of a bond to one of its atoms is too low, by up to about half where that atom is much the lighter. Reactants and products are each at their lowest found, and apart, from runs that aren't among those timed here. Atoms count as bonded within 1.22 times the sum of their covalent radii plus 0.1 Å, and hollows of different stacking aren't told apart.", "search": "The learned potential PET-MAD began 18 scans and 40 guesses with the bonds half made, and refined the lowest, which it also tried at 24 other places. Another learned potential climbed from 32 copies of the lowest tops. DFT tried 4 of the lowest paths, and a lower one may exist. Moves between sites and conformers are taken to be faster than the step. One calculator jumped between all these structures, which is the likely cause of any warning on its trajectory's energy.", "known_errors": ["Against 15 barriers of small molecules on Ru, Rh, Ir and NiAl, derived from measurements (three are those of functionals that match molecular beams, one of them RPBE), the mean absolute error was 0.41 eV (46% of the mean size) in rev-vdW-DF2, 0.50 (55%) in r²SCAN+rVV10, 0.35 (39%) in optB88-vdW and 0.16 (18%) in RPBE. On average rev-vdW-DF2 put the 7 from the gas 0.56 eV (77%) too low, the 5 splittings on the surface 0.29 eV (31%) too low and the 3 recombinations 0.28 eV (22%) too high. In rev-vdW-DF2, 29 differences between them of over 0.2 eV (0.87 on average) were 58% off, and 86% had the right sign. So rev-vdW-DF2 missed our pass mark (0.2 eV and 25%, with differences under 50% off and 85% right in sign). RPBE met it. Trends between faces are barely tested. No measured case had a halogen, a precursor or a large ligand, or was on Mo or a silicide.", "In all 26 whole reactions that were checked against tabulated enthalpies (of metal halides, carbonyls and RuO₄), all four methods put the way from the gaseous precursor to the film too far uphill, by a mean 1.6 to 1.9 eV a molecule (47% to 57% of the mean size). Their spread doesn't show this error, and how it's shared among the steps is unknown.", "A random 162 steps were searched again on PET-MAD alone, about three times as hard and from another seed. In rev-vdW-DF2 its top was over 0.1 eV lower (about 14% of a typical barrier) in 24, and that much higher in 11. Only 10 of the lower ones were converged saddles that lead to the products, and those were at most 0.5 eV lower.", "As a test of the program alone, VASP made r²SCAN+rVV10 single points on the same structures for 1099 steps of smaller fragments without spin. Its barriers differed from our DFT code's by a mean 0.004 eV (0.6% of their mean size), and by at most 0.03."], "outcome": "The top is a saddle that was converged on DFT's forces, with a negative curvature along its mode. DFT relaxations from its two sides gave the structures before and after it. Those could stop at 0.05 eV/Å, so either may be a shelf and no true minimum.", "top_above_the_reactants_eV": {"rev-vdW-DF2": 1.23, "r²SCAN+rVV10": 1.46, "optB88-vdW": 1.25, "RPBE": 1.19, "range": "0.27 eV, 21% of their mean size (0.23 eV without RPBE)"}, "reaction_energy_eV": {"rev-vdW-DF2": 0.29, "r²SCAN+rVV10": 0.54, "optB88-vdW": 0.22, "RPBE": -0.08, "range": "0.62 eV, 219% of their mean size (0.32 eV without RPBE)", "signs": "differ, but only by RPBE's"}, "rates": {"about": "By transition-state theory, at kT/h over the highest in free energy of the top and the two sides, with no tunnelling, diffusion or count of equivalent paths. Where two fragments meet, a constant is per site, and is to be multiplied by both coverages. The adsorbate's atoms vibrate harmonically on a rigid slab, with imaginary modes and those under 50 cm⁻¹ raised to that, which understates the entropy of what is loosely bound.", "°C": [200, 300, 400], "forward": {"rev-vdW-DF2_zero_point_change_to_the_top_eV": 0.0, "rev-vdW-DF2_prefactor_over_the_top_at_300_°C_per_s": "6.2e+13", "log10_rate_constant_per_s": {"rev-vdW-DF2": [0.7, 3.0, 4.7], "r²SCAN+rVV10": [-1.8, 1.0, 2.9], "optB88-vdW": [0.4, 2.8, 4.5], "RPBE": [1.1, 3.4, 5.0], "range": [2.9, 2.4, 2.1], "range_without_RPBE": [2.5, 2.0, 1.8]}}, "backward": {"rev-vdW-DF2_zero_point_change_to_the_top_eV": -0.04, "rev-vdW-DF2_prefactor_over_the_top_at_300_°C_per_s": "3.3e+09", "log10_rate_constant_per_s": {"rev-vdW-DF2": [0.1, 1.6, 2.7], "r²SCAN+rVV10": [0.3, 1.8, 2.9], "optB88-vdW": [-1.0, 0.8, 2.0], "RPBE": [-3.5, -1.3, 0.2], "range": [3.8, 3.1, 2.7], "range_without_RPBE": [1.3, 1.0, 0.9]}}}, "in_rev-vdW-DF2": {"apart": {"W(CH3)2*": "W to 5 Si and 2 W; C to 1 Si (×2)", "H*": "H to 1 Si", "W(CH3)*": "W to 5 Si and 2 W", "CH4*": "no bond to the slab"}, "along_the_path": {"before": {"eV_against_the_top_on_the_structures_mesh": -0.13, "parting_W1–C2_Å": 2.21, "forming_C2–H10_Å": 2.2, "bonded": "W to 5 Si and 2 W; H to 1 Si"}, "top": {"eV_against_the_top_on_the_structures_mesh": 0.0, "parting_W1–C2_Å": 2.33, "forming_C2–H10_Å": 1.67, "bonded": "W to 5 Si and 2 W; H to 1 Si"}, "after": {"eV_against_the_top_on_the_structures_mesh": -0.93, "parting_W1–C2_Å": 4.58, "forming_C2–H10_Å": 1.1, "bonded": "W to 5 Si and 2 W"}}, "at_the_top": {"bonds_to_the_slab_Å": {"W1–Si(s)": [2.49, 2.5, 2.6, 2.61, 2.65], "W1–W(s)": [3.24, 3.24], "H10–Si(s)": [1.76]}, "own_bonds_Å": {"W1–C2": 2.33, "W1–C6": 2.25, "W1–H10": 1.77}, "bader_charge_e": -0.24, "bader_charges_e": {"W1": 0.74, "C2": -0.3, "C6": -0.33}, "work_function_eV": {"clean": 4.63, "with_it": 4.61}, "d_band_centre_of_the_bonded_atoms_when_clean_eV": -0.31, "largest_move_of_a_slab_atom_Å": 0.34, "wavenumbers_cm-1": "372i 8 76 107 115 135 166 251 265 321 418 463 511 631 717 746 934 1168 1197 1384 1386 1411 1419 1780 2895 2932 2958 2986 3001 3039", "structure_Å": "W1 0.00 0.00 0.81; C2 0.67 0.91 2.84; H3 1.38 1.75 2.97; H4 1.07 0.04 3.38; H5 -0.29 1.21 3.28; C6 -1.13 -1.17 2.36; H7 -0.38 -1.67 3.01; H8 -1.83 -1.95 2.03; H9 -1.69 -0.48 3.00; H10 1.18 1.22 1.28; Si(s) 0.01 0.01 -1.80; W(s) -0.75 2.44 -1.19; W(s) 2.45 -0.74 -1.19; Si(s) -1.61 -1.63 -0.53; Si(s) 1.64 1.63 -0.38; Si(s) -2.25 0.77 0.05; Si(s) 0.78 -2.26 0.05"}}, "run_times": ["a search for a fragment's poses with the learned potential PET-MAD (93 atoms): 675 s on 16 vCPUs (AMD EPYC).", "a search for a step's saddles with the learned potential PET-MAD (94 atoms): 2,357 s on 16 vCPUs (AMD EPYC).", "rev-vdW-DF2 search for a saddle and its ends in our DFT code, with the learned potential PET-MAD choosing the steps, 2 runs (94 atoms): 738 to 1,689 s each on 16 vCPUs (AMD EPYC).", "rev-vdW-DF2 relaxation of a slab in our DFT code (84 atoms): 26 s on 16 vCPUs (AMD EPYC).", "rev-vdW-DF2 single point on a slab in our DFT code, with a search for lower electronic states, 3 runs (84 to 94 atoms): 16 to 446 s each on 16 vCPUs (AMD EPYC).", "r²SCAN+rVV10 single point on a slab in our DFT code, with a search for lower electronic states, 2 runs (84 to 94 atoms): 82 to 144 s each on 16 vCPUs (AMD EPYC).", "optB88-vdW single point on a slab in our DFT code, with a search for lower electronic states, 2 runs (84 to 94 atoms): 29 to 57 s each on 16 vCPUs (AMD EPYC).", "RPBE single point on a slab in our DFT code, with a search for lower electronic states, 2 runs (84 to 94 atoms): 19 to 40 s each on 16 vCPUs (AMD EPYC).", "searches for saddles and their ends with a learned potential, and not DFT (94 atoms): 9 s on one shared H100.", "rev-vdW-DF2 force constants of an adsorbate by finite differences in our DFT code, 2 runs (94 atoms): 568 to 583 s each on 16 vCPUs (AMD EPYC)."]}